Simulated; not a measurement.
{"subject": "A step of wet etching: the Si–Si bond of SiH₂(OH)–Si(SiH₃)₂GeH₃, attacked in water by water, with 3 further water molecules", "context": "The cluster is a free molecule that stands for one site of SiGe, with no lattice to hold it. The etchant is met in rinses and every aqueous bath. Clusters and etchants are crossed systematically, so this needn't be a workable etch, and one step's rate isn't a film's etch rate.", "cluster_smiles": "O[SiH2:1][Si:2]([SiH3])([SiH3])[GeH3]", "etchant_smiles": "[OH2:3]", "numbered_atoms": "1 is the centre, 2 leaves it, and 3 or an atom like it attacks. Protons on N, O, S and halogens are free to move, so the names are of the starting forms.", "total_charge": 0, "method": {"search": "A learned potential (OrbMol-v2), with a correction for the solvent that we fitted to DFT, searched at random for the complexes, intermediates and saddles, with protons passing directly or by way of the other molecules. It kept only paths on which the named etchant breaks the named bond, though a water may bind the centre too, and which leave the cluster's other bonds whole. So an attack by another of the molecules, on another bond or on a capping group may be faster. Most of that search ran on a quicker network that we taught to copy the potential, which then refined the lowest. All structures are closed shells, so no path by way of radicals, or of the solid's own electrons and holes, was searched.", "structures_and_vibrations": "B3LYP-D4 in PySCF, in a C-PCM continuum of water with SMD's radii (but at least 2 Å for metals), then converged the lowest candidates, followed each saddle downhill to both its ends by relaxations in short steps, and gave the vibrations, by differences of its forces. Its basis is def2-SVP on H to F, and def2-TZVP on heavier atoms without the main groups' f functions, with diffuse functions on N, chalcogens and halogens. Every structure, vibration and energy here is from DFT or beyond. ", "energies": "Final energies are single points by PySCF, in the def2-TZVPD basis with density fitting, in SMD's continuum of water at 25 °C, with SMD18's radii for Br and I and at least 2 Å for each metal. Elements past Kr have def2's scalar-relativistic core potentials, and there is no other relativity, no spin–orbit coupling and no counterpoise correction. The second continuum is C-PCM, with 1.2 times the van der Waals radii (1.32 Å for H, and at least 2.4 Å for metals) and no surface tensions. The values in a vacuum are on the same structures. There most ions with two or more negative charges don't bind their last electrons, which only the basis holds in. CCSD(T) is a composite estimate of its basis limit in a vacuum, with ωB97M-V's solvation energy added: Hartree–Fock in quadruple zeta, MP2's correlation extrapolated from triple and quadruple zeta (both by PySCF), and Psi4's DLPNO-CCSD(T) less its local MP2 in triple zeta, with its normal cut-offs, but for a tight one on pairs and looser ones on triples. The bases are jun-cc-pV(n+d)Z for H, B to F and Al to Cl, cc-pwCVnZ for the d block, and aug-cc-pwCVnZ less its highest diffuse shell for the heavier p block, with core potentials from Cu on. The d block's outer cores and the heavier p block's d shells are correlated, and other cores are frozen. On 14 small reactions of ours, the local approximation was 0.014 eV (0.6% of their mean size) from canonical CCSD(T) on average, and at most 0.04 eV (3%), and bound every complex a little too weakly.", "charges_and_bond_orders": "Charges, Wiberg's bond orders (both in intrinsic atomic orbitals) and frontier levels are ωB97M-V's in SMD. Atoms are numbered by their lines in that point's own structure, and angles are in degrees.", "free_energies": "A free energy adds to each method's energy the zero-point and thermal terms of a rigid rotor and harmonic oscillator, with Grimme's free-rotor entropy for soft modes, at 1 mol/L. Each state is the lowest arrangement that was found for it, with no symmetry number or entropy of conformers, so values are for one bond. Changes of conformer and of hydrogen bonds, the moves of protons away from an intermediate's centre or within the reactants' and products' complexes, and a metal's uptake of water are all taken to be fast.", "barriers_and_rates": "The barrier is the largest rise in free energy along the path, from the separate reactants, their complex, or any intermediate that is reached before that rise's top. B3LYP-D4, with estimated thermal terms, judges which minima off the path are so reached. But where such a minimum seemed deep enough to raise the barrier, and its way in lay within about 30 kJ/mol of that top, ωB97M-V at 25 °C settles it for all methods. Every method's barrier is along the path that is lowest by ωB97M-V, which needn't be its own lowest. Rates are Eyring's, with no tunnelling or recrossing. The continuum is that of pure water at 25 °C at every temperature, which is a rough stand-in for a hot or concentrated bath, and its own entropy is counted in the energy. Bringing molecules together costs a gas's entropy here, so a barrier from the separate reactants probably grows too fast with temperature, by roughly 15 kJ/mol in 100 K, and these rates give no reliable activation energy."}, "known_errors": "These calculations missed their check against measurements, in every method. On 31 measured rates of molecules in water, ωB97M-V's barriers are 13 kJ/mol (17%) off on average, which is over a hundredfold in rate. It orders 49 of 53 clearly different pairs of molecules' rates rightly, but its differences are about as far off as the measured ones are large. Against 19 etch rates of Si, Ge and their compounds, each taken as one site's barrier, it's 27 kJ/mol (30%) off, and orders only 16 of 21 clear pairs rightly, so it doesn't predict selectivities. Its 22 activation energies are 30 kJ/mol (51%) too low on average. No molecule tested an oxidation, fluoride's attack on Si, or any bond of Si or Ge but Si–O, and nothing tested HfO₂, ZrO₂, a low-k film or any III–V compound but AlN. For Si–Si and Si–H bonds, ωB97M-V's barriers are 4 kJ/mol (5%) off on average against five etch rates of silicon, in baths with no oxidant. In our own tests, three new searches in place of the one, with an earlier and less thorough way of following them up, moved 102 barriers by 4 kJ/mol (6%) on average, 13 of them by over 10, and by at most 26. Converging and vibrating the structures again in a triple-zeta basis on every atom moved 21 smaller cases' barriers by 1.2 kJ/mol (1.4%) on average, and by at most 4. The forces leave out the grid's response. Adding it, on a finer grid, moved 34 structures' free energies by 0.3 kJ/mol on average (0.4% of a typical barrier), and by at most 3.", "separate_reactants": {"about": "The zero of every level is the cluster alone at 1 mol/L, and the etchant together with its waters at 13.8 mol/L, which is pure water's 55.3 shared among such clusters, each in the continuum.", "cluster": {"centre": "Si2", "centre's_charge": 0.91, "centre's_neighbours": [{"atoms": "Si2–Si3", "group": "Si(Ge)(Si)(Si), which leaves", "length_ang": 2.344, "bond_order": 0.94, "charge": -0.2}, {"atoms": "Si2–O1", "group": "OH", "length_ang": 1.67, "bond_order": 0.75, "charge": -0.91, "hydrogen_bonds_accepted": 0, "angle_from_the_leaving_atom": 111}, {"atoms": "Si2–H8", "group": "H", "length_ang": 1.489, "bond_order": 0.9, "charge": -0.17, "angle_from_the_leaving_atom": 110}, {"atoms": "Si2–H9", "group": "H", "length_ang": 1.483, "bond_order": 0.93, "charge": -0.15, "angle_from_the_leaving_atom": 112}], "highest_filled_eV": -9.408, "lowest_empty_eV": 0.672}, "etchant_with_its_waters": {"molecules": "4 H₂O", "highest_filled_eV": -11.552}}, "mechanism": "direct: no adduct of the new group was found to lie on the path", "lowest_path_found": [{"point": "the reactants' complex", "molecules": "GeSi₄H₁₂O + 4 H₂O", "free_energy_at_25_C_kJ_per_mol": {"ωB97M-V": 16.4, "PBE0-D3(BJ)": 10.5, "r²SCAN-D4": 12.3, "LC-ωPBE-D3(BJ)": 15.0, "ωB97M-V in C-PCM": 22.6}, "energy_without_thermal_terms_by_ωB97M-V_kJ_per_mol": -37.9, "centre": "Si2", "centre's_charge": 0.9, "centre's_neighbours": [{"atoms": "Si2–Si3", "group": "Si(Ge)(Si)(Si), which leaves", "length_ang": 2.347, "bond_order": 0.94, "charge": -0.21}, {"atoms": "Si2–O1", "group": "OH", "length_ang": 1.662, "bond_order": 0.76, "charge": -0.9, "hydrogen_bonds_accepted": 1, "angle_from_the_leaving_atom": 113}, {"atoms": "Si2–H12", "group": "H", "length_ang": 1.485, "bond_order": 0.93, "charge": -0.15, "angle_from_the_leaving_atom": 110}, {"atoms": "Si2–H13", "group": "H", "length_ang": 1.489, "bond_order": 0.91, "charge": -0.17, "angle_from_the_leaving_atom": 110}]}, {"point": "saddle 1", "what": "Between the two ends of its descents, Si2–O9 forms, Si2–Si3 breaks and H28 moves from O9 to O8.", "unstable_mode_per_cm": "110i", "that_mode_mostly_changes": ["Si2–Si3"], "free_energy_at_25_C_kJ_per_mol": {"ωB97M-V": 77.0, "PBE0-D3(BJ)": 72.0, "r²SCAN-D4": 67.8, "LC-ωPBE-D3(BJ)": 88.9, "ωB97M-V in C-PCM": 83.0}, "energy_without_thermal_terms_by_ωB97M-V_kJ_per_mol": 25.4, "centre": "Si2", "centre's_charge": 1.15, "centre's_neighbours": [{"atoms": "Si2–Si3", "group": "Si(Ge)(Si)(Si), which leaves", "length_ang": 2.719, "bond_order": 0.54, "charge": -0.34}, {"atoms": "Si2–O1", "group": "OH", "length_ang": 1.697, "bond_order": 0.68, "charge": -0.87, "hydrogen_bonds_accepted": 1, "angle_from_the_leaving_atom": 90}, {"atoms": "Si2–O9", "group": "OH", "length_ang": 1.77, "bond_order": 0.53, "charge": -0.86, "hydrogen_bonds_accepted": 1, "angle_from_the_leaving_atom": 170}, {"atoms": "Si2–H12", "group": "H", "length_ang": 1.483, "bond_order": 0.85, "charge": -0.21, "angle_from_the_leaving_atom": 80}, {"atoms": "Si2–H13", "group": "H", "length_ang": 1.481, "bond_order": 0.87, "charge": -0.2, "angle_from_the_leaving_atom": 90}], "other_changing_bonds": [{"atoms": "O8–H28", "length_ang": 1.053, "bond_order": 0.61}, {"atoms": "O9–H28", "length_ang": 1.469, "bond_order": 0.23}], "other_imaginary_modes_counted_as_real_per_cm": ["48i"]}, {"point": "intermediate 1", "what": "an intermediate with the bond broken and a new group on the centre", "molecules": "GeSi₃H₉⁻ + SiH₄O₂ + H₃O⁺ + 2 H₂O", "free_energy_at_25_C_kJ_per_mol": {"ωB97M-V": 49.2, "PBE0-D3(BJ)": 48.9, "r²SCAN-D4": 44.0, "LC-ωPBE-D3(BJ)": 69.2, "ωB97M-V in C-PCM": 66.0}, "energy_without_thermal_terms_by_ωB97M-V_kJ_per_mol": -5.6, "centre": "Si2", "centre's_charge": 1.36, "centre's_neighbours": [{"atoms": "Si2–Si3", "group": "Si(Ge)(Si)(Si), which leaves", "length_ang": 3.973, "bond_order": 0, "charge": -0.47}, {"atoms": "Si2–O1", "group": "OH", "length_ang": 1.662, "bond_order": 0.74, "charge": -0.88, "hydrogen_bonds_accepted": 1, "angle_from_the_leaving_atom": 88}, {"atoms": "Si2–O7", "group": "OH", "length_ang": 1.659, "bond_order": 0.74, "charge": -0.88, "hydrogen_bonds_accepted": 1, "angle_from_the_leaving_atom": 52}, {"atoms": "Si2–H12", "group": "H", "length_ang": 1.477, "bond_order": 0.89, "charge": -0.19, "angle_from_the_leaving_atom": 76}, {"atoms": "Si2–H13", "group": "H", "length_ang": 1.472, "bond_order": 0.91, "charge": -0.17, "angle_from_the_leaving_atom": 158}], "imaginary_modes_counted_as_real_per_cm": ["10i"]}, {"point": "saddle 2", "what": "Between the two ends of its descents, H29 moves from O10 to Si3.", "unstable_mode_per_cm": "917i", "that_mode_mostly_changes": ["O10–H29", "Si3–H29"], "free_energy_at_25_C_kJ_per_mol": {"ωB97M-V": 52.9, "PBE0-D3(BJ)": 50.1, "r²SCAN-D4": 39.6, "LC-ωPBE-D3(BJ)": 65.2, "ωB97M-V in C-PCM": 61.5}, "energy_without_thermal_terms_by_ωB97M-V_kJ_per_mol": 8.6, "centre": "Si2", "centre's_charge": 1.38, "centre's_neighbours": [{"atoms": "Si2–Si3", "group": "Si(Ge)(Si)(Si), which leaves", "length_ang": 4.221, "bond_order": 0, "charge": -0.38}, {"atoms": "Si2–O1", "group": "OH", "length_ang": 1.663, "bond_order": 0.73, "charge": -0.88, "hydrogen_bonds_accepted": 1, "angle_from_the_leaving_atom": 55}, {"atoms": "Si2–O8", "group": "OH", "length_ang": 1.64, "bond_order": 0.79, "charge": -0.93, "hydrogen_bonds_accepted": 0, "angle_from_the_leaving_atom": 101}, {"atoms": "Si2–H12", "group": "H", "length_ang": 1.474, "bond_order": 0.9, "charge": -0.18, "angle_from_the_leaving_atom": 151}, {"atoms": "Si2–H13", "group": "H", "length_ang": 1.479, "bond_order": 0.87, "charge": -0.21, "angle_from_the_leaving_atom": 63}], "other_changing_bonds": [{"atoms": "Si3–H29", "length_ang": 1.881, "bond_order": 0.49}, {"atoms": "O10–H29", "length_ang": 1.226, "bond_order": 0.41}]}, {"point": "the products' complex", "molecules": "GeSi₃H₁₀ + SiH₄O₂ + 3 H₂O", "free_energy_at_25_C_kJ_per_mol": {"ωB97M-V": -76.2, "PBE0-D3(BJ)": -55.4, "r²SCAN-D4": -67.1, "LC-ωPBE-D3(BJ)": -64.9, "ωB97M-V in C-PCM": -70.1}, "energy_without_thermal_terms_by_ωB97M-V_kJ_per_mol": -120.2, "centre": "Si2", "centre's_charge": 1.38, "centre's_neighbours": [{"atoms": "Si2–Si3", "group": "SiH(Ge)(Si)(Si), which leaves", "length_ang": 4.175, "bond_order": 0, "charge": 0.04}, {"atoms": "Si2–O1", "group": "OH", "length_ang": 1.639, "bond_order": 0.78, "charge": -0.94, "hydrogen_bonds_accepted": 0}, {"atoms": "Si2–O9", "group": "OH", "length_ang": 1.645, "bond_order": 0.78, "charge": -0.94, "hydrogen_bonds_accepted": 0}, {"atoms": "Si2–H12", "group": "H", "length_ang": 1.483, "bond_order": 0.84, "charge": -0.24}, {"atoms": "Si2–H13", "group": "H", "length_ang": 1.479, "bond_order": 0.89, "charge": -0.2}], "imaginary_modes_counted_as_real_per_cm": ["14i"]}], "barrier": {"at_25_C_kJ_per_mol": {"ωB97M-V": 77.0, "PBE0-D3(BJ)": 72.0, "r²SCAN-D4": 67.8, "LC-ωPBE-D3(BJ)": 88.9, "ωB97M-V in C-PCM": 83.0}, "range_over_the_methods_kJ_per_mol": 21.1, "that_range_as_percent_of_ωB97M-V's_barrier": 27, "by_ωB97M-V_it_runs": "from the separate reactants to saddle 1", "its_parts_by_ωB97M-V_kJ_per_mol": {"energy_in_a_vacuum": 46.5, "the_continuum": -21.0, "zero_point_energy": 5.5, "thermal_enthalpy": -2.5, "minus_T_times_entropy": 48.6}, "the_same_rise_by_the_structures'_B3LYP-D4_kJ_per_mol": 93.9}, "rates": [{"celsius": 25, "barrier_by_ωB97M-V_kJ_per_mol": 77.0, "log10_of_the_rate_per_second_in_pure_water": {"ωB97M-V": -0.7, "PBE0-D3(BJ)": 0.2, "r²SCAN-D4": 0.9, "LC-ωPBE-D3(BJ)": -2.8, "ωB97M-V in C-PCM": -1.7}}, {"celsius": 80, "barrier_by_ωB97M-V_kJ_per_mol": 86.5, "log10_of_the_rate_per_second_in_pure_water": {"ωB97M-V": 0.1, "PBE0-D3(BJ)": 0.8, "r²SCAN-D4": 1.4, "LC-ωPBE-D3(BJ)": -1.7, "ωB97M-V in C-PCM": -0.8}}, {"celsius": 160, "barrier_by_ωB97M-V_kJ_per_mol": 100.5, "log10_of_the_rate_per_second_in_pure_water": {"ωB97M-V": 0.8, "PBE0-D3(BJ)": 1.4, "r²SCAN-D4": 2.0, "LC-ωPBE-D3(BJ)": -0.6, "ωB97M-V in C-PCM": 0.1}}], "net_reaction": {"about": "That bond's reaction with the neutral reagent, between separate molecules in the continuum with no explicit water, each at 1 mol/L but for water, which is pure. Against eight measured equilibria, ωB97M-V's net reactions are 28 kJ/mol (109%) too favourable for the four in which HF replaces a borate's OH, and 6 (47%) off on average for the rest.", "smiles": "O + O[SiH2][Si]([SiH3])([SiH3])[GeH3] >> O[SiH2]O + [SiH3][SiH]([SiH3])[GeH3]", "free_energy_at_25_C_kJ_per_mol": {"ωB97M-V": -103.5, "PBE0-D3(BJ)": -81.2, "r²SCAN-D4": -95.7, "LC-ωPBE-D3(BJ)": -87.3, "CCSD(T)": -98.4, "ωB97M-V in C-PCM": -108.3}, "energy_without_thermal_terms_by_ωB97M-V_kJ_per_mol": -84.2}, "other_saddles_or_held_points": {"about": "These are the structures' own B3LYP-D4 energies, with no thermal terms, above the reactants' complex. None is on the paths above.", "list": [{"between": ["the reactants' complex", "an adduct"], "is_a_saddle": true, "energy_kJ_per_mol": 85.3, "changing_bonds_ang": ["Si–O 1.84", "O–H 1.45", "O–H 1.22", "O–H 1.05", "O–H 1.20"]}, {"between": ["an adduct", "an adduct"], "is_a_saddle": true, "energy_kJ_per_mol": 89.6, "changing_bonds_ang": ["O–H 1.24", "O–H 1.18"]}, {"between": ["intermediate 1", "an adduct"], "is_a_saddle": true, "energy_kJ_per_mol": 94.2, "changing_bonds_ang": ["Si–Si 2.90", "O–H 1.27", "O–H 1.15"]}, {"between": ["the reactants' complex", "an adduct"], "is_a_saddle": true, "energy_kJ_per_mol": 96.5, "changing_bonds_ang": ["O–H 1.49", "Si–O 1.84", "O–H 1.50", "O–H 1.04", "O–H 1.17", "O–H 1.04", "O–H 1.25"]}, {"between": ["the reactants' complex", "an intermediate with the bond broken and a new group on the centre"], "is_a_saddle": true, "energy_kJ_per_mol": 100.3, "changing_bonds_ang": ["Si–Si 3.11"]}]}, "starts_in_the_search": 8939, "series": ["SiH₂(OH) bound to a larger piece of Si or SiGe, in which what changes is the group that leaves", "SiH₂(OH)–Si(SiH₃)₂GeH₃ with each etchant"], "structures_ang": {"the separate cluster": ["O -2.854 1.189 0.483", "Si -1.349 1.243 1.203", "Si 0.197 -0.092 0.053", "Si 2.284 0.007 1.115", "Si -0.576 -2.304 0.003", "Ge 0.383 0.737 -2.188", "H -2.910 1.343 -0.472", "H -0.854 2.646 1.270", "H -1.579 0.760 2.586", "H 2.190 -0.510 2.506", "H 3.279 -0.813 0.375", "H 2.776 1.410 1.167", "H -0.735 -2.834 1.384", "H -1.895 -2.376 -0.681", "H 0.379 -3.178 -0.728", "H 0.955 2.170 -2.187", "H 1.315 -0.161 -3.027", "H -1.004 0.766 -2.863"], "the reactants' complex": ["O 1.225 -1.046 -1.640", "Si -0.271 -1.752 -1.490", "Si -1.624 -0.666 0.090", "Si -3.485 -2.026 0.524", "Si -2.387 1.404 -0.702", "Ge -0.409 -0.358 2.133", "O 3.642 1.300 1.092", "O 1.354 1.489 -2.372", "O 1.609 2.755 0.010", "O 2.945 -1.282 0.507", "H 2.336 2.244 0.452", "H -0.012 -3.147 -1.050", "H -0.965 -1.793 -2.808", "H -4.387 -1.369 1.508", "H -3.058 -3.336 1.084", "H -4.260 -2.281 -0.720", "H -1.268 2.371 -0.836", "H -3.034 1.246 -2.032", "H -3.388 1.978 0.237", "H 0.426 -1.616 2.457", "H -1.380 -0.110 3.307", "H 0.548 0.845 2.037", "H 3.693 1.380 2.057", "H 3.403 0.353 0.924", "H 0.535 1.790 -2.795", "H 1.263 -0.086 -1.935", "H 1.411 1.998 -1.520", "H 0.814 2.546 0.525", "H 2.338 -1.214 -0.268", "H 2.387 -1.619 1.225"], "saddle 1": ["O -0.455 -1.903 -0.072", "Si 0.709 -1.107 0.872", "Si -1.069 0.887 1.379", "Si -0.088 2.449 2.832", "Si -3.306 0.867 2.100", "Ge -1.208 2.168 -0.655", "O 2.515 0.614 -2.472", "O 2.483 -1.959 -2.101", "O 2.002 -2.200 0.356", "O 0.068 -2.650 -2.652", "H 2.371 0.879 -3.395", "H 1.461 0.063 0.356", "H 0.750 -1.429 2.317", "H -0.074 1.961 4.244", "H 1.340 2.700 2.471", "H -0.742 3.792 2.868", "H -4.168 0.063 1.182", "H -3.442 0.237 3.448", "H -3.965 2.204 2.208", "H -2.140 1.508 -1.707", "H -1.694 3.639 -0.534", "H 0.182 2.260 -1.348", "H 1.880 -3.140 0.566", "H 1.777 1.013 -1.979", "H 1.579 -2.279 -2.461", "H 2.519 -0.957 -2.278", "H -1.352 -1.549 0.020", "H 2.369 -2.076 -1.061", "H -0.075 -3.601 -2.777", "H -0.225 -2.454 -1.726"], "intermediate 1": ["O -1.569 0.147 2.621", "Si -2.023 -1.323 1.994", "Si 1.100 -1.065 -0.448", "Si 2.774 -2.102 0.833", "Si 2.318 -0.850 -2.444", "Ge 1.473 1.161 0.408", "O -2.013 -1.307 0.335", "O -2.284 2.401 1.086", "O -1.018 1.503 -2.658", "O -2.790 0.887 -0.903", "H -0.618 0.349 2.676", "H -1.105 -2.372 2.483", "H -3.424 -1.514 2.404", "H 2.971 -3.536 0.450", "H 2.418 -2.133 2.287", "H 4.144 -1.499 0.784", "H 2.560 -2.175 -3.095", "H 1.579 -0.043 -3.466", "H 3.669 -0.210 -2.347", "H 1.061 1.287 1.907", "H 2.925 1.726 0.364", "H 0.617 2.253 -0.305", "H -2.555 -0.006 -0.493", "H -1.075 -1.370 -0.058", "H -2.055 1.700 1.739", "H -1.442 2.851 0.905", "H -0.656 0.748 -3.151", "H -0.268 1.837 -2.135", "H -2.620 1.568 -0.140", "H -2.093 1.085 -1.631"], "saddle 2": ["O 0.314 2.226 -0.907", "Si -0.947 2.762 0.037", "Si -0.065 -1.291 -0.747", "Si -1.022 -0.739 -2.823", "Si 0.718 -3.465 -1.158", "Ge -2.009 -1.703 0.612", "O 0.091 0.597 2.995", "O -0.542 2.878 1.621", "O 2.856 2.363 0.222", "O 1.977 0.043 1.149", "H 0.440 1.256 -0.943", "H -1.231 4.136 -0.417", "H -2.087 1.839 -0.150", "H -1.816 0.521 -2.758", "H -1.943 -1.794 -3.339", "H 0.018 -0.535 -3.873", "H -0.308 -4.374 -1.751", "H 1.878 -3.470 -2.097", "H 1.188 -4.122 0.097", "H -1.636 -1.778 2.119", "H -3.068 -0.579 0.498", "H -2.752 -3.029 0.299", "H 0.306 0.699 3.936", "H -0.565 -0.121 2.953", "H 3.578 2.282 -0.422", "H -0.363 2.059 2.144", "H 2.048 2.529 -0.310", "H 2.365 0.912 0.816", "H 1.207 -0.371 0.290", "H 1.368 0.268 1.906"], "the products' complex": ["O 0.274 0.689 3.007", "Si 0.996 -0.774 2.850", "Si 0.719 0.450 -1.132", "Si 2.349 -0.897 -2.140", "Si -0.920 1.090 -2.680", "Ge 1.714 2.393 -0.152", "O -1.741 1.617 1.509", "O -1.305 -2.663 0.325", "O -0.062 -2.023 2.687", "O -3.030 -0.475 0.323", "H -0.439 1.005 2.385", "H 1.940 -0.777 1.705", "H 1.716 -1.000 4.122", "H 3.379 -1.308 -1.150", "H 3.024 -0.152 -3.237", "H 1.738 -2.125 -2.717", "H -0.304 1.828 -3.814", "H -1.629 -0.099 -3.226", "H -1.926 1.977 -2.036", "H 2.740 2.012 0.933", "H 2.441 3.211 -1.240", "H 0.637 3.295 0.485", "H -3.386 -0.336 -0.567", "H -2.197 0.893 1.009", "H -0.707 -2.710 -0.439", "H -1.732 -3.534 0.365", "H -1.433 2.244 0.838", "H 0.050 -0.343 -0.072", "H -0.468 -2.232 1.812", "H -2.437 -1.257 0.248"]}, "run_times": ["search by a learned potential (OrbMol-v2) plus a model of solvation (30 atoms): 914 s on 32 vCPUs (AMD EPYC).", "convergence of saddles, with the descents to their ends, by B3LYP-D4 in C-PCM water, in PySCF, 8 runs (30 atoms): 597 to 1,318 s each on 16 vCPUs (AMD EPYC, Intel Xeon).", "relaxation of the lowest candidates by B3LYP-D4 in C-PCM water, in PySCF, 4 runs (30 atoms): 43 to 704 s each on 16 vCPUs (AMD EPYC, Intel Xeon).", "vibrations by B3LYP-D4 in C-PCM water, in PySCF, 5 runs (30 atoms): 661 to 866 s each on 32 vCPUs (AMD EPYC, Intel Xeon).", "def2-TZVPD single points in PySCF, in four functionals in SMD water, and in ωB97M-V also in C-PCM and a vacuum, 9 runs (30 atoms): 487 to 769 s each on 8 vCPUs (AMD EPYC, Intel Xeon).", "search by a learned potential (OrbMol-v2) plus a model of solvation, 3 runs (12 to 18 atoms): 30 to 287 s each on 16 vCPUs (AMD EPYC, Intel Xeon).", "relaxation of the lowest candidates by B3LYP-D4 in C-PCM water, in PySCF (18 atoms): 177 s on 8 vCPUs (AMD EPYC).", "vibrations by B3LYP-D4 in C-PCM water, in PySCF, 2 runs (14 to 18 atoms): 124 to 247 s each on 16 vCPUs (AMD EPYC).", "relaxation of the lowest candidates by B3LYP-D4 in C-PCM water, in PySCF, 4 runs (3 to 14 atoms): 17 to 144 s each on 4 vCPUs (AMD EPYC).", "vibrations by B3LYP-D4 in C-PCM water, in PySCF, 3 runs (3 to 12 atoms): 7 to 235 s each on 4 vCPUs (AMD EPYC, Intel Xeon).", "search by a learned potential (OrbMol-v2) plus a model of solvation, 2 runs (3 to 7 atoms): 10 to 135 s each on 4 vCPUs (AMD EPYC).", "def2-TZVPD single points in PySCF, in four functionals in SMD water, and in ωB97M-V also in C-PCM and a vacuum, 5 runs (3 to 18 atoms): 18 to 270 s each on 4 vCPUs (AMD EPYC, Intel Xeon)."]}